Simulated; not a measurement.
{"formula": "Y2Fe2Al", "space_group": "Immm", "property": "altermagnetism and spin splitting", "method": {"name": "r²SCAN", "program": "dft", "known_error": "Its classing of a given order agreed with a second analysis for all 137 antiferromagnets in our tests, so it is as sure as the calculated order and structure."}, "notes": ["These values belong to the calculated collinear order, which may well not be the real one, and another order would have others.", "The remaining notes are on the crystal's structure and ground state.", "r²SCAN puts the magnetic metals Cr, Fe and Co too low in energy beside many of their compounds, so one that has been made can seem unstable, most of all where that element is among its competing phases.", "r²SCAN can give a metal moments that are too large, or that the real one lacks, and can choose the wrong order."], "structure": {"cell": {"a": 4.292, "b": 5.339, "c": 8.747}, "sites": [["Y", "4i", 0, 0, 0.3038], ["Fe", "4g", 0, 0.2666, 0], ["Al", "2b", 0, 0.5, 0.5]], "relaxed_in": "r²SCAN", "starting_structure": "a calculated one from the Alexandria database"}, "values": {"is_altermagnet": false, "largest_spin_moment_within_a_sphere_μB": 2.46}, "ground_state": {"method": "r²SCAN", "program": "dft", "energy_above_hull_meV_per_atom": 109, "magnetic_order": "antiferromagnetic"}, "notes_on_the_results": {"notes": ["In the calculated order, spins are parallel out to 4.29 Å, and opposed in all of the Fe–Fe pairs at 4.87 Å and in none at 4.96 Å. The real crystal's pattern can be another.", "It isn't an altermagnet, since a translation takes one spin's atoms to the other's, which makes the two spins' bands the same at every k-point. None of the orders that were searched is one."]}}